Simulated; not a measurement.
{"formula": "ScTiFeSi2", "space_group": "C2/m", "property": "electric field gradients and quadrupole couplings", "method": {"name": "r²SCAN", "program": "dft", "known_error": "In our tests on 74 crystals, none a known magnet or with a U, 83 quadrupole couplings lay typically 10% from the measured ones, but small ones can be far off, and in four salts with nearly degenerate d orbitals Fe's Mössbauer splittings were mostly 1.6 to 3 times too large."}, "notes": ["The gradients are for atoms at rest. Vzz is the tensor's principal value of largest size. A coupling is the size of eQVzz/h, for the isotope's tabulated quadrupole moment Q (Stone, IAEA, INDC(NDS)-0833, 2021). A site's number counts its element's sites in the structure's order.", "The gradients are those of the magnetic state, whose order, uneven filling of the orbitals or slight distortion can give a site a gradient or an asymmetry that the structure's symmetry forbids. Where it makes a site's atoms differ, the largest is given. An NQR line leaves out the hyperfine field of that order, which would split it.", "The remaining notes are on the crystal's structure and ground state.", "r²SCAN puts the magnetic metals Cr, Fe and Co too low in energy beside many of their compounds, so one that has been made can seem unstable, most of all where that element is among its competing phases.", "r²SCAN can give a metal moments that are too large, or that the real one lacks, and can choose the wrong order."], "caution": "Some of these results are doubtful; see the notes after them.", "structure": {"cell": {"a": 9.524, "b": 3.915, "c": 9.31, "beta": 119.56}, "sites": [["Sc", "4i", 0.0061, 0, 0.1786], ["Ti", "4i", 0.1768, 0, 0.5982], ["Fe", "4i", 0.2795, 0, 0.1293], ["Si", "4i", 0.3495, 0, 0.9251], ["Si", "4i", 0.4795, 0, 0.6174]], "relaxed_in": "r²SCAN", "starting_structure": "a calculated one from the Open Quantum Materials Database"}, "values": {"sites": {"Sc": {"Vzz_1e21_V_per_m2": -1.55, "asymmetry": 0.14, "Vzz_axis": "along a (towards a neighbouring Fe)", "isotope": "45Sc", "quadrupole_coupling_size_MHz": 8.25, "highest_NQR_line_MHz": 1.76}, "Ti": {"Vzz_1e21_V_per_m2": -3.59, "asymmetry": 0.79, "isotope": "49Ti", "quadrupole_coupling_size_MHz": 21.4, "highest_NQR_line_MHz": 4.29}, "Fe": {"Vzz_1e21_V_per_m2": 3.75, "asymmetry": 0.24}, "Si1": {"Vzz_1e21_V_per_m2": -2.95, "asymmetry": 0.84}, "Si2": {"Vzz_1e21_V_per_m2": 2.16, "asymmetry": 0.48}}}, "ground_state": {"method": "r²SCAN", "program": "dft", "energy_above_hull_meV_per_atom": 93, "magnetic_order": "antiferromagnetic"}, "notes_on_the_results": {"notes": ["At Ti, Fe, Si1 and Si2, a coarser mesh of k-points may change the gradient by up to a quarter, or by 0.04 × 10²¹ V/m² where it is small.", "Where the asymmetry is near 1, Vzz's sign and axis say little."]}, "run_times": {"this_property": ["r²SCAN single point with electric field gradients, 2 runs (10 atoms, spin-polarised): 1.9 min (1,280 k-points) and 12 min (3,072 k-points) on 16 vCPUs."]}}